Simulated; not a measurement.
{"formula": "Sm10S19", "space_group": "P4_2/n", "property": "effective masses", "method": {"name": "r²SCAN without spin–orbit coupling or phonons, as the bare bands' conductivity masses, averaged over each edge's carriers at 300 K", "program": "Our DFT code and BoltzTraP2 26.3.1", "known_error": "We have no test with 4f electrons in the core, and in our tests against HSE06 with spin–orbit coupling, r²SCAN's mean masses were 8% off for the electrons of 12 semiconductors and 13% off for the holes of nine, which were mostly too light."}, "notes": ["A carrier's mass is the harmonic mean over directions.", "The distance to the next band is the least at one k-point, among the states within 0.1 eV of the edge.", "Real 4f levels, which are left out, can lie within the gap, and then take the place of a band edge.", "Values are capped at 50 mₑ. A heavier mass is only rough, and the interpolation's noise can make it far too light.", "The remaining notes are on the crystal's structure and ground state.", "Sm is calculated as trivalent, with its 4f electrons held in the core, so their moment and levels are left out. Its PAW file is pslibrary's, regenerated with an added f projector that was set by agreement with VASP.", "Sm's empty 4f level may really lie below the conduction band, and narrow the gap."], "structure": {"origin_choice": 2, "cell": {"a": 8.839, "c": 16.031}, "sites": [["Sm", "4e", 0.75, 0.25, 0.1147], ["Sm", "8g", 0.0409, 0.1517, 0.3778], ["Sm", "8g", 0.0551, 0.1454, 0.8968], ["S", "2a", 0.25, 0.25, 0.25], ["S", "4e", 0.75, 0.25, 0.4346], ["S", "8g", 0.0297, 0.6962, 0.2507], ["S", "8g", 0.0488, 0.1518, 0.0731], ["S", "8g", 0.0534, 0.1485, 0.5619], ["S", "8g", 0.0755, 0.6131, 0.75]], "relaxed_in": "r²SCAN", "starting_structure": "a measured one from the Crystallography Open Database"}, "values": {"electron_mass_mₑ": 0.4, "electron_masses_by_direction_mₑ": {"in the ab plane": 0.33, "along c": 0.65}, "electron_density_of_states_mass_mₑ": 0.41, "effective_density_of_conduction_states_at_300_K_per_cm3": 6.6e+18, "conduction_bottom_at": "Γ", "distance_to_the_next_conduction_band_eV": 0.26, "hole_mass_mₑ": 1.9, "hole_masses_by_direction_mₑ": {"in the ab plane": 1.2, "along c": "over 50"}, "hole_density_of_states_mass_mₑ": 4.3, "effective_density_of_valence_states_at_300_K_per_cm3": 2.2e+20, "valence_top_at": "Γ", "distance_to_the_next_valence_band_eV": 0.0}, "ground_state": {"method": "r²SCAN", "program": "our DFT code", "energy_above_hull_meV_per_atom": 0, "magnetic_order_without_4f_moments": "none"}, "notes_on_the_results": {"notes": ["Holes, whose edge lies at Γ: 1.25 mₑ in the ab plane and 69 along c, with a harmonic mean of 1.86. Their density-of-states mass, with all bands and valleys, is 4.26 mₑ. At the edge's own wavevector, the next band lies 0.03 eV lower. Among the states within 0.1 eV of the edge, that vertical distance falls to zero.", "The remaining notes are on the crystal's structure and ground state.", "At its size, the gap in r²SCAN is typically 20 to 40% too narrow, by our tests, and can be under half the real one."]}, "run_times": {"this_property": ["Our DFT code, r²SCAN single point with band energies, 7 runs (58 atoms, 18 k-points): from 14 s (bands at 1 k-point) to 4.8 min (bands at 320 k-points) on 16 vCPUs (Intel Xeon), summing to 17 min.", "BoltzTraP2, band interpolation and Boltzmann transport (58 atoms, 4 bands, 370 irreducible k-points): 7 s on 4 vCPUs (Intel Xeon).", "Together these used 4.6 vCPU-hours."]}}